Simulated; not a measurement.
{"formula": "Zr(AsO4)F", "space_group": "C2/m", "property": "orbital make-up of the electronic states", "method": {"name": "r²SCAN, with Löwdin's projections of the states", "program": "our DFT code", "known_error": "In our tests on 61 crystals, our DFT code and VASP agreed within 0.05 eV on a centre and 1 point on a share nine times in ten, but another choice of orbitals often changes a share by 10 to 60% of itself, and typically moves a centre by 0.1 eV, or by 0.3 for an early metal's d and 0.7 for a metal's p."}, "notes": ["Our DFT code projects the states on free atoms' orbitals, made orthogonal by Löwdin's method, and our own script averages over energy, so counts and shares are approximate.", "A shell's centre is the mean energy of the middle 80% of its filled states, over all its element's atoms, and its marks are the means around their 10% and 90% points. Its count includes its share of the bonds, so a formally empty shell has one too.", "What a shell has below the lowest energy that is counted, as in the 2s bands of N, O and F, is left out, so its count can be short.", "Energies are from the valence-band top, and states are counted down to −12 eV, or −17 for As 4s. A shell may have gaps between its marks, so its centre is a mean and needn't be a level. Weight in a distant band can pull a mark far out, and the centre too.", "The shares of the highest filled and the lowest empty state are means over any states that are degenerate with them. Those within 0.3 eV can differ, since a flatter band nearby can outweigh that state.", "The rest of the states lies in shells that aren't named, such as most elements' outer s, or in no orbital, as between the atoms. Most metals' empty p shells aren't projected on, so their neighbours' counts and shares take in part of that weight.", "The remaining notes are on the crystal's structure and ground state.", "The gap in r²SCAN is typically 20 to 30% too narrow, by our tests."], "structure": {"cell": {"a": 8.833, "b": 6.705, "c": 6.443, "beta": 107.53}, "sites": [["Zr", "4i", 0.2155, 0, 0.1188], ["As", "4i", 0.3501, 0, 0.7072], ["O", "4i", 0.231, 0, 0.4547], ["O", "4i", 0.4574, 0, 0.2646], ["O", "8j", 0.1956, 0.3145, 0.1406], ["F", "4i", 0.0247, 0, 0.8334]], "relaxed_in": "r²SCAN", "starting_structure": "a calculated one from the Alexandria database"}, "values": {"filled_shells": {"Zr 4d": {"electrons_per_atom": 1.6, "centre_eV": -3.52, "lower_mark_eV": -6.0, "upper_mark_eV": -1.3}, "As 4s": {"electrons_per_atom": 0.5, "centre_eV": -8.2, "lower_mark_eV": -8.7, "upper_mark_eV": -7.1}, "As 4p": {"electrons_per_atom": 1.1, "centre_eV": -4.52, "lower_mark_eV": -5.4, "upper_mark_eV": -2.1}, "O 2p": {"electrons_per_atom": 4.9, "centre_eV": -2.17, "lower_mark_eV": -5.6, "upper_mark_eV": -0.3}, "F 2p": {"electrons_per_atom": 5.6, "centre_eV": -2.81, "lower_mark_eV": -4.3, "upper_mark_eV": -1.3}}, "shares_within_0.3_eV_of_the_valence_band_top_percent": {"O 2p": 96, "F 2p": 1, "Zr 4d": 1, "the rest": 1}, "shares_within_0.3_eV_of_the_conduction_band_bottom_percent": {"Zr 4d": 65, "As 4s": 11, "O 2p": 10, "As 4p": 4, "F 2p": 1, "the rest": 10}, "shares_of_the_highest_filled_state_percent": {"O 2p": 95, "F 2p": 3, "Zr 4d": 1, "the rest": 1}, "shares_of_the_lowest_empty_state_percent": {"Zr 4d": 41, "As 4s": 24, "O 2p": 12, "As 4p": 2, "the rest": 21}}, "ground_state": {"method": "r²SCAN", "program": "our DFT code", "energy_above_hull_meV_per_atom": 0, "magnetic_order": "none"}, "run_times": {"this_property": ["Our DFT code, r²SCAN single point with density of states (14 atoms, 100 k-points, 1,089-point k-mesh for the density of states): 20 s on 16 vCPUs (AMD EPYC)."]}}